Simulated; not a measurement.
{"formula": "ZrPd12Cu6", "space_group": "R-3", "property": "electric field gradients and quadrupole couplings", "method": {"name": "r²SCAN", "program": "our DFT code", "known_error": "In our tests on 74 crystals, 83 quadrupole couplings of various elements lay typically 10% from the measured ones, and within 25% four times in five, though small ones can be far off."}, "notes": ["The gradients are for atoms at rest. Vzz is the tensor's principal value of largest size. A coupling is the size of eQVzz/h, for the isotope's tabulated quadrupole moment Q (Stone, IAEA, INDC(NDS)-0833, 2021). A site's number counts its element's sites in the structure's order."], "caution": "Some of these results are doubtful; see the notes after them.", "structure": {"cell": {"a": 11.816, "c": 6.711}, "sites": [["Zr", "3a", 0, 0, 0], ["Pd", "18f", 0.0119, 0.1409, 0.6638], ["Pd", "18f", 0.0648, 0.5602, 0.672], ["Cu", "18f", 0.0342, 0.28, 0.3252]], "relaxed_in": "r²SCAN", "starting_structure": "a calculated one from the Alexandria database"}, "values": {"sites": {"Zr": {"Vzz_1e21_V_per_m2": -1.63, "asymmetry": 0.0, "isotope": "91Zr", "quadrupole_coupling_size_MHz": 6.95, "highest_NQR_line_MHz": 2.08}, "Pd1": {"Vzz_1e21_V_per_m2": 5.17, "asymmetry": 0.57, "isotope": "105Pd", "quadrupole_coupling_size_MHz": 82.6, "highest_NQR_line_MHz": 23.5}, "Pd2": {"Vzz_1e21_V_per_m2": 5.58, "asymmetry": 0.51, "isotope": "105Pd", "quadrupole_coupling_size_MHz": 89.1, "highest_NQR_line_MHz": 25.6}, "Cu": {"Vzz_1e21_V_per_m2": 0.7, "asymmetry": 0.41, "Vzz_axis": "at 73° to its shortest bond (to Pd)", "isotope": "63Cu", "quadrupole_coupling_size_MHz": 3.74, "highest_NQR_line_MHz": 1.92}}}, "ground_state": {"method": "r²SCAN", "program": "our DFT code", "energy_above_hull_meV_per_atom": 41, "magnetic_order": "none"}, "notes_on_the_results": {"notes": ["By Löwdin's projections, Cu's d orbitals hold 9.78 electrons, and dxy + dx²−y² − (dxz + dyz)/2 − dz² is 0.00, with z along the axis of Vzz. These counts move charge from anions to cations, so they compare only between sites with like neighbours, and to about 0.03 electron. A positive imbalance makes Vzz more positive, but uneven p orbitals, which aren't counted, often outweigh it.", "The gradient at Pd1 and Pd2 is what is left of large parts that cancel. In our repeats of gradients over 0.3 × 10²¹ V/m² that passed our other checks, our DFT code's and VASP's sizes differed by over a quarter at 3 of 36 sites of Pd and 12 of 55 of Pt.", "At Zr, Pd1 and Pd2, a coarser mesh of k-points may change the gradient by up to a quarter, or by 0.04 × 10²¹ V/m² where it is small."]}, "run_times": {"this_property": ["Our DFT code, r²SCAN single point with electric field gradients, 2 runs (19 atoms): 19 s (392 k-points) and 63 s (756 k-points) on 16 vCPUs (Intel Xeon).", "Our DFT code, r²SCAN single point (19 atoms, 392 k-points): 40 s on 16 vCPUs (Intel Xeon).", "Together these used 33 vCPU-minutes."]}}